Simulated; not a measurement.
{"subject": "Segregation of Pd to the coincidence interface of Mo(110) with Ru(0001)", "series": ["Guests at the coincidence interface of Mo(110) with Ru(0001), in which the guest changes", "Pd at the interfaces of Mo (bcc), in which the other material or the faces that meet changes"], "method": "Plane-wave PAW r²SCAN, at a cutoff of 450 eV, with no spin–orbit coupling, zero-point energy or entropy. The periodic cell has 154 sites and one guest for every 1.05 nm² of the interface, 9.5 Å from its images. Its size is fixed, and its second interface, whose atoms are held, is 13.3 Å away across the Mo. The learned potential PET-MAD proposed forms at the interface from 33 starts. r²SCAN relaxed 6 of those forms, mostly the likeliest to be lowest. The perfect crystal, in a cell of 128 sites, was searched likewise. The starts had the guest both on sites and in holes, and an atom that it replaces goes to the perfect crystal. A guest beside a vacancy wasn't tried, and a large one may lie lower there. Nor was it tried on the sites of the Ru or inside that, where it may lie lower. Relaxations ran to 0.015 eV/Å, looser than the program's default, on 4 k-points with a Gaussian smearing of 0.25 eV. Each energy is a single point on 24 k-points, at a smearing of 0.15 eV, with a search for lower electronic states, extrapolated to no smearing. In those the program solves a few k-points and interpolates to the rest, which isn't its default, and the search's trials take a coarser mesh. The other cells' meshes are about as dense. The other methods are such single points on r²SCAN's lowest structures, scaled to their own volume of Mo: PBEsol (360 eV, lengths × 0.9932) and RPBE (360 eV, lengths × 1.008). Neighbours are an element's atoms up to 1.25 times as far as its nearest. A segregation energy is a form's energy less that of the guest's lowest form in the perfect crystal, so a negative one means that the interface binds it. Whether the guest would dissolve or precipitate isn't tested.", "known_errors": "In our tests on 6 cases at interfaces, twice the area moved the lowest segregation energy by 0.04 eV on average (8% of the mean size, and at most 0.11 eV), and the change in the work of separation by 0.07 eV on average (8% of the mean size, and at most 0.18 eV). Harder searches on other potentials found a form over 0.05 eV lower, in the bulk or at the interface, in none of 20 random cases, and on the faces in 4 of 20. None of those tests had a compound wire or SiO2. ", "lab_check": "Too few measurements could be compared to pass or fail our segregation energies at interfaces. Against the only one, a loosely measured enthalpy at Al's interface with Al₂O₃, r²SCAN bound the guest too weakly, by 57% of the measured size.", "clean_interface": {"method": "r²SCAN", "surface_cells_of_wire_and_partner": [15, 16], "angle_between_their_shortest_lattice_vectors_deg": 24.7, "wire_strain_percent": 0, "partner_principal_strains_percent": [3.0, 0.9], "wire_thickness_A": 13.3, "partner_thickness_A": 8.6, "wire_atoms_in_a_full_layer": 15, "wire_atoms_added_at_the_interface": 0, "wires_outer_layers": [{"atoms": 15, "spacing_from_the_partners_first_layer_A": 2.27}], "pairs_across_the_interface": {"Mo-Ru": {"shortest_A": 2.43, "within_3.6_A": {"pairs_per_nm2": 51.3, "mean_A": 2.94}}}, "work_of_separation_J_m2": 4.95, "work_of_parting_one_layer_within_the_wire_J_m2": 5.99, "found_by": "learned potentials' searches over translations and the number of the wire's atoms, with the lowest forms relaxed in r²SCAN. The orientation and termination were chosen, and the interface was kept sharp."}, "in_the_perfect_crystal": [{"form": "in place of Mo", "r²SCAN": {"site_without_the_guest": {"neighbours": "14 Mo at a mean 2.91 Å", "Voronoi_volume_A3": 15.6}, "guest_to_neighbours_A": {"Mo": [2.78, 2.78, 2.78, 2.78, 2.78, 2.78, 2.78, 2.78, 3.1, 3.1, 3.1, 3.1, 3.1, 3.11]}, "guest_Voronoi_volume_A3": 16.1, "largest_move_of_the_host_A": 0.05, "guest_Bader_charge_e": -0.88}}], "at_the_interface": [{"form": "in place of Mo, 1.1 Å from the plane", "such_places_per_nm2": 1.9, "r²SCAN": {"site_without_the_guest": {"neighbours": "1 Ru at a mean 2.43 Å and 10 Mo at a mean 2.90 Å", "Voronoi_volume_A3": 15.9}, "guest_to_neighbours_A": {"Ru": [2.58], "Mo": [2.63, 2.64, 2.77, 2.79, 2.8, 2.83, 2.97, 2.97, 3.07, 3.08]}, "guest_Voronoi_volume_A3": 16.2, "largest_move_of_the_host_A": 0.17, "guest_Bader_charge_e": -0.77, "segregation_energy_eV": -0.72}}, {"form": "in place of Mo, 1.1 Å from the plane (the roomiest site)", "such_places_per_nm2": 0.95, "r²SCAN": {"site_without_the_guest": {"neighbours": "1 Ru at a mean 2.43 Å and 10 Mo at a mean 2.90 Å", "Voronoi_volume_A3": 15.9}, "guest_to_neighbours_A": {"Ru": [2.58], "Mo": [2.63, 2.63, 2.77, 2.78, 2.82, 2.82, 2.97, 2.97, 3.02, 3.15]}, "guest_Voronoi_volume_A3": 16.2, "largest_move_of_the_host_A": 0.16, "guest_Bader_charge_e": -0.77, "segregation_energy_eV": -0.62}}, {"form": "in place of Mo, 1.2 Å from the plane", "such_places_per_nm2": 0.95, "r²SCAN": {"site_without_the_guest": {"neighbours": "3 Ru at a mean 2.78 Å and 10 Mo at a mean 2.89 Å", "Voronoi_volume_A3": 15.6}, "guest_to_neighbours_A": {"Ru": [2.66, 2.9, 2.9], "Mo": [2.67, 2.76, 2.79, 2.79, 2.85, 2.85, 2.85, 3.06, 3.06, 3.27]}, "guest_Voronoi_volume_A3": 16.0, "largest_move_of_the_host_A": 0.08, "guest_Bader_charge_e": -0.72, "segregation_energy_eV": -0.48}}, {"form": "in place of Mo, 1.1 Å from the plane", "such_places_per_nm2": 1.9, "r²SCAN": {"site_without_the_guest": {"neighbours": "3 Ru at a mean 2.82 Å and 10 Mo at a mean 2.91 Å", "Voronoi_volume_A3": 15.8}, "guest_to_neighbours_A": {"Mo": [2.66, 2.72, 2.74, 2.78, 2.85, 2.87, 2.97, 3.03, 3.06, 3.19], "Ru": [2.7, 2.76, 3.26]}, "guest_Voronoi_volume_A3": 16.1, "largest_move_of_the_host_A": 0.07, "guest_Bader_charge_e": -0.73, "segregation_energy_eV": -0.42}}, {"form": "in place of Mo, 1.1 Å from the plane", "such_places_per_nm2": 1.9, "r²SCAN": {"site_without_the_guest": {"neighbours": "3 Ru at a mean 2.77 Å and 10 Mo at a mean 2.90 Å", "Voronoi_volume_A3": 15.5}, "guest_to_neighbours_A": {"Mo": [2.68, 2.75, 2.76, 2.78, 2.81, 2.85, 2.88, 3.06, 3.12, 3.34], "Ru": [2.69, 2.75, 2.92]}, "guest_Voronoi_volume_A3": 15.8, "largest_move_of_the_host_A": 0.09, "guest_Bader_charge_e": -0.73, "segregation_energy_eV": -0.38}}, {"form": "in place of Mo, 1.1 Å from the plane (the tightest site)", "such_places_per_nm2": 1.9, "r²SCAN": {"site_without_the_guest": {"neighbours": "3 Ru at a mean 2.77 Å and 10 Mo at a mean 2.89 Å", "Voronoi_volume_A3": 15.3}, "guest_to_neighbours_A": {"Ru": [2.68, 2.83, 2.89], "Mo": [2.69, 2.7, 2.73, 2.74, 2.75, 2.8, 3.01, 3.06, 3.13, 3.26]}, "guest_Voronoi_volume_A3": 15.6, "largest_move_of_the_host_A": 0.17, "guest_Bader_charge_e": -0.76, "segregation_energy_eV": -0.32}}], "lowest_form": {"segregation_energy_eV": {"r²SCAN": -0.72, "PBEsol": -0.69, "RPBE": -0.67}, "agreement": "The methods agree on the sign. In r²SCAN, PBEsol and RPBE the interface binds the guest. They span 0.05 eV, or 7% of the largest."}, "cohesion": {"method": "The cell is parted between its two materials by 13 Å of vacuum, with a dipole correction, and relaxed. The change in the work of separation is the guest's energy on the faces less that in its lowest form at the interface (Rice and Wang's measure), so a positive one strengthens it and a negative one embrittles it. This is ideal brittle parting, with no plasticity, and it matters only as far as the guest gathers there. r²SCAN relaxed 5 of the potential's forms on the faces. The two materials stay joined at the cell's second interface.", "lab_check": "This sort missed its lab check, of the sign of a guest's effect on adhesion. With the guest in the lowest form that counted on either face, r²SCAN (in some cases r²SCAN+rVV10) had the right sign in 12 of 13 cases where it lowers a measured adhesion, and in 6 of 11 where it raises one (3 of 11 before we found values on oxides' faces unsound, and stopped counting them). With the guest kept on the wire's face those were 9 of 13 and 9 of 11. Most of the measurements are loose, and a bare face can be far more reactive than a real one.", "with_the_guest_on_the_face_of_the_wire": {"form": "added, 2.0 Å beyond the outermost plane of the face of Mo", "r²SCAN": {"guest_to_neighbours_A": {"Mo": [2.55, 2.55, 2.93, 2.93]}, "largest_move_of_the_host_A": 0.08, "guest_Bader_charge_e": -0.56, "change_in_work_function_eV": -0.18, "segregation_energy_eV": -1.33}, "change_in_work_of_separation_eV_per_guest": {"r²SCAN": -0.61, "PBEsol": -0.42, "RPBE": -0.78}, "at_this_coverage": {"r²SCAN": {"J_m2": -0.09, "percent_of_the_clean_work": -1.9}}, "agreement": "The methods agree on the sign. In r²SCAN, PBEsol and RPBE it lowers the work of separation of the interface. They span 0.36 eV, or 46% of the largest."}, "with_the_guest_on_the_face_of_the_other_material": {"form": "added, 1.9 Å beyond the outermost plane of the face of Ru", "r²SCAN": {"guest_to_neighbours_A": {"Ru": [2.55, 2.56, 2.56]}, "largest_move_of_the_host_A": 0.16, "guest_Bader_charge_e": -0.2, "change_in_work_function_eV": -0.25, "segregation_energy_eV": -0.73}, "change_in_work_of_separation_eV_per_guest": {"r²SCAN": -0.02, "PBEsol": 0.2, "RPBE": -0.15}, "at_this_coverage": {"r²SCAN": {"J_m2": 0.0, "percent_of_the_clean_work": -0.1}}, "agreement": "The methods disagree on the sign. In RPBE it lowers the work of this parting, which isn't the easiest. In PBEsol it raises the work of this parting, which isn't the easiest. In r²SCAN the value is within 0.05 eV of zero. They span 0.35 eV, or 175% of the largest."}}, "structure": {"about": "The lowest form at the interface, relaxed in r²SCAN, in Å, from the guest outwards. The interface is normal to z.", "cell": [[-5.457, -7.718, 0.0], [11.824, -2.573, 0.0], [-0.055, -0.078, 21.991]], "atoms": "Pd 0.00 0.00 0.00; Ru 0.33 0.11 2.55; Mo 0.92 1.32 -2.08; Mo -0.94 -1.33 -2.08; Mo -2.76 0.01 0.22; Mo 0.98 -2.60 0.24; Mo -0.93 2.63 0.25; Mo 2.81 -0.04 0.24; Mo 1.79 -1.27 -2.00; Mo -1.80 1.26 -2.00; Mo -1.76 -2.50 0.22; Mo 1.79 2.50 0.18; Ru -2.21 -1.02 2.52; Ru -1.98 1.64 2.42; Ru 0.01 -2.67 2.51; Ru 2.48 -1.49 2.46; Ru 0.54 2.83 2.49; Ru 2.79 1.29 2.46; Mo -0.03 -0.01 -4.25; Mo 3.63 1.28 -2.02; Mo -0.01 3.85 -2.02; Mo -0.02 -3.85 -2.02; Mo -3.64 -1.30 -2.01; Mo -3.62 2.52 0.21; Mo 3.62 -2.59 0.23; Ru -1.26 0.26 4.60; Ru 0.96 -1.36 4.59; Ru 1.24 1.42 4.58; Mo 2.71 -0.01 -4.25; Mo 0.89 -2.58 -4.24; Mo -0.94 2.57 -4.25; Mo -2.76 0.00 -4.24; Ru -4.42 0.61 2.46; Ru -2.50 -3.78 2.36; Mo 2.72 -3.86 -2.01; Mo -2.73 3.85 -2.01; Mo 4.54 -1.29 -2.01; Mo 2.72 3.86 -2.02; Mo -4.56 1.28 -2.00; Mo 4.47 2.58 0.21; Mo -4.50 -2.69 0.20; Mo 1.80 2.58 -4.26; Mo -1.85 -2.58 -4.26; Ru -1.77 4.34 2.53; Ru 2.39 -4.19 2.41; Ru -1.54 -2.50 4.63; Mo -5.49 -0.04 0.23; Mo 5.53 0.07 0.21; Ru 4.97 -0.51 2.50; Ru -1.05 2.96 4.64; Ru 3.45 -0.22 4.60; Ru -4.77 -2.03 2.53; Ru -3.76 -0.83 4.61; Ru -4.31 3.38 2.50; Ru -3.54 1.91 4.60; Mo 3.61 -2.57 -4.22; Mo -3.66 2.56 -4.23; Ru 0.79 -4.08 4.59; Ru 3.29 -2.92 4.61; Ru 5.40 2.30 2.49; Ru 3.76 2.53 4.58; Mo 0.86 1.28 -6.48; Mo -0.95 -1.29 -6.47; Ru 0.35 0.13 6.69; Mo 4.52 2.57 -4.24; Mo -4.58 -2.58 -4.24; Mo 6.35 1.29 -2.03; Mo -6.37 -1.29 -2.00; Mo 1.78 -1.29 -6.47; Mo -1.87 1.28 -6.47; Mo 5.44 0.00 -4.23; Mo -5.48 0.00 -4.24; Ru -4.02 -3.57 4.59; Ru -2.15 -1.04 6.69; Ru -1.96 1.67 6.67; Ru 0.07 -2.67 6.69; Ru 0.54 2.85 6.68; Ru 2.55 -1.52 6.68; Ru -3.34 4.63 4.59; Ru 2.87 1.24 6.65; Ru -6.94 -0.60 2.49; Mo 3.60 1.28 -6.47; Mo -0.04 3.86 -6.47; Mo -0.04 -3.86 -6.47; Mo -3.68 -1.29 -6.48; Ru 5.96 0.86 4.58; Ru -6.04 0.71 4.60; Mo 7.24 2.52 0.18; Mo -7.27 -2.51 0.24; Mo 4.51 -1.29 -6.47; Mo 2.69 -3.86 -6.46; Mo 2.69 3.85 -6.48; Mo -2.77 3.86 -6.47; Ru -4.46 0.63 6.65; Mo -4.59 1.28 -6.47; Ru -2.43 -3.78 6.67; Ru -6.30 -2.02 4.61; Ru -1.75 4.41 6.70; Ru 2.39 -4.20 6.65; Ru 5.05 -0.44 6.66; Ru -4.66 -2.12 6.69; Ru -4.25 3.33 6.68; Mo -0.06 -0.01 -8.69; Mo 7.25 2.57 -4.24; Mo -7.30 -2.57 -4.23; Ru 5.34 2.34 6.68; Ru -1.19 0.22 8.79; Ru 0.89 -1.32 8.78; Ru 1.37 1.46 8.75; Mo 2.67 0.01 -8.70; Mo 0.86 -2.57 -8.69; Mo -0.97 2.56 -8.69; Mo -2.79 -0.01 -8.70; Mo 6.33 1.29 -6.47; Mo -6.41 -1.28 -6.46; Mo 1.76 2.56 -8.70; Mo -1.88 -2.58 -8.70; Ru -1.52 -2.51 8.87; Ru -1.05 2.95 8.87; Ru 3.51 -0.25 8.79; Ru -3.72 -0.73 8.75; Ru -6.95 -0.58 6.69; Ru 0.84 -4.09 8.77; Ru -3.54 1.95 8.84; Mo 3.59 -2.57 -8.68; Mo -3.69 2.57 -8.70; Ru 3.34 -2.88 8.91; Ru 3.84 2.53 8.84; Mo 4.49 2.57 -8.70; Mo -4.61 -2.58 -8.69; Mo 5.41 0.01 -8.70; Mo -5.51 0.00 -8.70; Ru -4.04 -3.55 8.79; Ru -3.32 4.64 8.77; Ru 5.96 0.81 8.74; Ru -6.05 0.72 8.79; Ru -6.19 -2.11 8.78; Mo -0.96 -1.27 -10.90; Mo 0.76 1.23 -10.93; Mo 1.83 -1.28 -10.92; Mo -1.91 1.30 -10.94; Mo -0.10 -3.85 -10.91; Mo -0.06 3.88 -10.90; Mo 3.54 1.28 -10.95; Mo 7.23 2.58 -8.67; Mo -3.74 -1.38 -10.93; Mo -7.34 -2.57 -8.69; Mo 4.50 -1.25 -10.91; Mo 2.63 -3.89 -10.92; Mo -2.78 3.84 -10.91; Mo 2.68 3.85 -10.94; Mo -4.62 1.26 -10.95; Mo 6.36 1.38 -10.91; Mo -6.47 -1.20 -10.92"}, "run_times": ["relaxations with the learned potential PET-MAD, which propose the guest's sites, 3 runs (128 to 154 atoms): 129 to 194 s each on 16 vCPUs (AMD EPYC, Intel Xeon).", "r²SCAN relaxation, 12 runs (128 to 154 atoms): 177 to 1,004 s each on 8 vCPUs (AMD EPYC, AMD EPYC 9755, Intel Xeon).", "r²SCAN single point, with a search for lower electronic states, in the DFT code, 9 runs (128 to 154 atoms): 340 to 3,202 s each on 16 vCPUs (AMD EPYC, Intel Xeon).", "PBEsol stresses of the perfect crystal, for its lattice, in the DFT code (1 atoms): 5 s on 16 vCPUs (AMD EPYC).", "PBEsol single point, with a search for lower electronic states, in the DFT code, 3 runs (128 to 154 atoms): 266 to 859 s each on 16 vCPUs (Intel Xeon).", "PBEsol single point, with a search for lower electronic states, in the DFT code (128 atoms): 25 s on one H200.", "RPBE stresses of the perfect crystal, for its lattice, in the DFT code (1 atoms): 4 s on 16 vCPUs (AMD EPYC).", "RPBE single point, with a search for lower electronic states, in the DFT code, 3 runs (128 to 154 atoms): 172 to 2,154 s each on 16 vCPUs (AMD EPYC, Intel Xeon).", "RPBE single point, with a search for lower electronic states, in the DFT code (128 atoms): 15 s on one H200.", "r²SCAN relaxation (154 atoms): 15 s on one H200.", "r²SCAN relaxation, 4 runs (154 to 155 atoms): 495 to 1,066 s each on 16 vCPUs (Intel Xeon).", "r²SCAN relaxation, 2 runs (154 to 155 atoms): 18 to 22 s each on one H100.", "r²SCAN single point, with a search for lower electronic states, in the DFT code (154 atoms): 91 s on one H200.", "r²SCAN single point, with a search for lower electronic states, in the DFT code, 3 runs (154 to 155 atoms): 100 to 102 s each on one H100.", "PBEsol single point, with a search for lower electronic states, in the DFT code, 4 runs (154 to 155 atoms): 38 to 42 s each on one H100.", "RPBE single point, with a search for lower electronic states, in the DFT code, 4 runs (154 to 155 atoms): 38 to 45 s each on one H100."]}